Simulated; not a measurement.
{"formula": "MgCd3O4", "space_group": "P-43m", "property": "large polarons", "method": {"name": "r²SCAN, by Fröhlich's model and Feynman's solution of it, from the band masses, the Born charges and the vibrations at Γ", "program": "dft", "known_error": "In our tests on six simple semiconductors and halides, the electrons' coupling lay within 20% of the value that follows from measurements in five (listed by Devreese, arXiv:cond-mat/0004497) and was half of it in CuCl (whose measured phonon we took from memory), and holes, edges of d or f bands and compounds of Pb, Bi or Po weren't tested."}, "notes": ["Masses are in electron masses, at the polar phonons' energy from each band edge, and α is the Fröhlich coupling. The model leaves out short-range forces, which can trap a carrier whatever its α.", "Here k is in the reciprocal vectors of the cell that is given.", "The remaining notes are on the crystal's structure and ground state.", "The gap of an oxide of Zn, Cd, In or tetravalent Sn in r²SCAN is often half the real one."], "caution": "Some of these results are doubtful; see the notes after them.", "structure": {"cell": {"a": 4.938}, "sites": [["Mg", "1a", 0, 0, 0], ["Cd", "3c", 0, 0.5, 0.5], ["O", "4e", 0.2315, 0.2315, 0.2315]], "relaxed_in": "r²SCAN", "starting_structure": "a calculated one from the Alexandria database"}, "values": {"electron_frohlich_coupling": 0.663, "electron_polaron_binding_meV": 39, "electron_polaron_mass_m_e": 0.21, "hole_frohlich_coupling": null, "hole_polaron_binding_meV": null, "hole_polaron_mass_m_e": null, "mean_longitudinal_polar_phonon_meV": 58}, "ground_state": {"method": "r²SCAN", "program": "dft", "energy_above_hull_meV_per_atom": 110, "magnetic_order": "none"}, "notes_on_the_results": {"notes": ["ε∞ is 4.85 and ε₀ is 9.41, and 1/ε∞ − 1/ε₀, as a mean over directions, is 0.0998. The longitudinal polar modes that screen most lie between 54 and 69 meV.", "Electrons, at Γ: the conductivity mass is 0.18, and α uses ⟨√m⟩² = 0.18. Summed over the polar modes, α is 0.66, and with a mean phonon of 58 meV the length √(ħ/2mω) is 18.9 Å. The polaron is bound by 38.9 meV, and its mass is 0.21.", "Holes, at M: the conductivity mass is 2.5, and α uses ⟨√m⟩² = 2.7. Summed over the polar modes, α is 2.53, and with a mean phonon of 58 meV the length √(ħ/2mω) is 5.0 Å. The polaron is bound by 152 meV, and its mass is 4.2. So heavy a carrier, with so short a length, may really be a small polaron, which this model doesn't describe. None of these numbers for the holes counts as a value, since in r²SCAN another valley at a point near k = (0.02, 0.02, 0), or a flat stretch of the band, lies within 0.05 eV of their edge, and the model leaves that out.", "With so narrow a calculated gap, ε∞ and a light band's mass can be far off, and the polarons' values with them.", "The remaining notes are on the crystal's structure and ground state.", "Another structure of this formula, one built by analogy with a form of CaCd₃O₄, in space group Cmmm, lies 49 meV per atom below the crystal."]}, "run_times": {"this_property": ["r²SCAN DFPT Γ-point phonons, permittivity and Born charges with their ground state (8 atoms, 256 k-points, further k-points of its own for the field's response): 47 s on 16 vCPUs (AMD EPYC).", "r²SCAN single point with band energies, 4 runs (8 atoms, 256 k-points): from 9 s (bands at 12 k-points) to 17 s (bands at 49 k-points) on 4 vCPUs (AMD EPYC), summing to 53 s.", "Together these used 16 vCPU-minutes."]}}